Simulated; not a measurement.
{"formula": "Zr2FeNiSb2", "space_group": "R3m", "property": "lattice thermal conductivity", "of": {"temperature_K": 600}, "method": {"name": "the phonons' Boltzmann equation with three-phonon, four-phonon and isotope scattering, and wave-like tunnelling between branches, on forces from r²SCAN", "program": "The DFT code, phono3py 4.13 and FourPhonon 1.3, with our own scripts for the force constants", "known_error": "In our test of r²SCAN near 300 K on 44 crystals that are bonded in three dimensions, it lay typically 13% above single crystals' measured values and 50% above polycrystals', and one in ten was off by a factor of 2."}, "notes": ["The crystal is taken as perfectly ordered, and any mixing of its elements on one kind of site, as in a solid solution, would usually lower the conductivity, and greatly if their masses differ widely.", "The conductivity is a mean over directions, for the perfect lattice as it is at 0 K, whether or not that survives to this temperature.", "The force constants were fitted to the forces in 186 randomly displaced supercells, with Born charges found by perturbation theory with r²SCAN.", "The strongest bonds set the cubic forces' share, which says little of a loosely held atom.", "The carriers' medians are weighted by the heat that each mode carries, and that of the free path needn't be the product of the other two. These medians follow whichever modes still carry the heat, so more scattering can raise them.", "Branches are counted from the lowest at each wavevector.", "The phonons' mesh has 2,025 wavevectors, and a listed mode's share of the heat is that of all its equivalent wavevectors together. The modes nearest Γ also stand for the longer waves that the mesh misses, so their shares, and those of the lowest frequencies, depend on the mesh.", "Tunnelling between branches is in the conductivity, and is left out of the shares of the heat and of the medians.", "An element's sites are numbered in the order in which the structure lists them.", "Wavevectors q are in the reciprocal axes of the conventional cell.", "The values leave out spin–orbit coupling."], "caution": "The crystal's structure or ground state is in some doubt; see the notes after the results.", "values": {"conductivity_W_per_m_K": 7.8, "conductivity_by_axis_W_per_m_K": {"a": 7.7, "b": 7.7, "c": 7.9}, "isotopically_pure_conductivity_W_per_m_K": 7.9, "conductivity_in_100_nm_grains_W_per_m_K": 6.0, "conductivity_by_axis_within_one_100_nm_grain_W_per_m_K": {"a": 6.0, "b": 6.0, "c": 6.1}, "frequency_below_which_heat_is_carried_in_100_nm_grains_cm-1": {"50%": 108, "90%": 168}, "percent_of_heat_by_the_lowest_three_branches_in_100_nm_grains": 51, "lattice_thermal_diffusivity_mm2_per_s": 3.6, "isochoric_heat_capacity_MJ_per_m3_K": 2.16, "heat_carriers": {"median_free_path_nm": 21, "median_speed_km_per_s": 2.9, "median_lifetime_ps": 6.4, "percent_of_heat_capacity_that_carries_half_the_heat": 3.2}, "frequency_below_which_heat_is_carried_cm-1": {"50%": 94, "90%": 162}, "percent_of_heat_by_frequency_cm-1": {"0 to 20": 3, "20 to 40": 11, "40 to 60": 11, "60 to 80": 14, "80 to 100": 14, "100 to 120": 13, "120 to 140": 16, "140 to 160": 8, "160 to 180": 5, "over 180": 5}, "percent_of_heat_by_branch": {"1": 17, "2": 19, "3": 23, "4": 12, "5": 12, "6": 8, "7 to 18": 10}, "modes_that_carry_the_most_heat": [{"branch": 3, "at": "q = (1/15, 0, 0)", "equivalent_wavevectors": 6, "frequency_cm-1": 33, "speed_km_per_s": 5.5, "lifetime_ps": 36, "percent_of_heat": 3.0}, {"branch": 3, "at": "q = (1/15, 1/15, 1/3)", "equivalent_wavevectors": 12, "frequency_cm-1": 64, "speed_km_per_s": 5.4, "lifetime_ps": 14, "percent_of_heat": 1.5}, {"branch": 3, "at": "q = (1/15, 0, 1/3)", "equivalent_wavevectors": 6, "frequency_cm-1": 46, "speed_km_per_s": 5.7, "lifetime_ps": 20, "percent_of_heat": 1.4}, {"branch": 1, "at": "q = (1/15, 0, 0)", "equivalent_wavevectors": 6, "frequency_cm-1": 19, "speed_km_per_s": 3.2, "lifetime_ps": 52, "percent_of_heat": 1.4}, {"branch": 3, "at": "q = (0, 1/15, 1/3)", "equivalent_wavevectors": 6, "frequency_cm-1": 43, "speed_km_per_s": 5.3, "lifetime_ps": 21, "percent_of_heat": 1.3}, {"branch": 3, "at": "q = (0, 0, 1/3)", "equivalent_wavevectors": 2, "frequency_cm-1": 29, "speed_km_per_s": 5.4, "lifetime_ps": 53, "percent_of_heat": 1.3}, {"branch": 2, "at": "q = (1/15, 0, 0)", "equivalent_wavevectors": 6, "frequency_cm-1": 20, "speed_km_per_s": 3.4, "lifetime_ps": 33, "percent_of_heat": 1.0}, {"branch": 3, "at": "q = (1/15, 1/15, 0)", "equivalent_wavevectors": 6, "frequency_cm-1": 56, "speed_km_per_s": 5.3, "lifetime_ps": 18, "percent_of_heat": 1.0}], "heat_capacity_weighted_anharmonic_linewidth_percent_of_frequency": 1.1, "cubic_forces_at_classical_thermal_displacements_percent_of_harmonic": 17, "four_phonon_percent_of_heat_carrying_phonons_scattering": 8, "tunnelling_percent_of_conductivity": 3}, "structure": {"cell": {"a": 4.32, "c": 20.992}, "sites": [["Zr", "3a", 0, 0, 0], ["Zr", "3a", 0, 0, 0.4947], ["Fe", "3a", 0, 0, 0.1198], ["Ni", "3a", 0, 0, 0.6233], ["Sb", "3a", 0, 0, 0.2454], ["Sb", "3a", 0, 0, 0.7497]], "relaxed_in": "r²SCAN", "starting_structure": "a calculated one, made by putting other elements into a structure from the Materials Project or the Crystallography Open Database and relaxing it with the learned potential PET-OMat"}, "ground_state": {"method": "r²SCAN", "program": "dft", "energy_above_hull_meV_per_atom": 0, "magnetic_order": "none"}, "notes_on_the_results": {"notes": ["The conductivity would be 10% higher without four-phonon scattering, and 1% lower in the relaxation-time approximation.", "Our own correction for the longest sound waves, which phono3py's mesh samples poorly, gives 6% of the conductivity.", "The grains' walls are taken to scatter every phonon. The conductivity in grains includes 0.22 W/(m K) of tunnelling, which was calculated again with the walls' scattering added to the modes' widths. The values by axis within one grain include tunnelling.", "By the fitted force constants, the lowest optical mode at Γ is 130 cm⁻¹, moving the atoms mostly perpendicular to c, with 52% of its kinetic energy on Sb (27% on Sb1 and 25% on Sb2), 19% on Zr (12% on Zr2), 18% on Ni and 11% on Fe; and the lowest mode of the waves that double the cell, at q = (0, 0, 3/2), is 76 cm⁻¹, moving the atoms mostly perpendicular to c, with 42% of its kinetic energy on Sb (42% on Sb2), 36% on Zr (20% on Zr2 and 16% on Zr1) and 18% on Fe. A mode can be low because its atoms are heavy, so these shares needn't show which atom is held most loosely.", "A separate calculation of its harmonic spectrum, by frozen waves, found no imaginary mode at its own wavevectors.", "The remaining notes are on the crystal's structure and ground state.", "Without spin–orbit coupling, a narrow gap in r²SCAN of a compound of Sb, Te, Hg or Tl can be too wide as well as too narrow."]}, "run_times": {"this_property": ["Drawing of randomly displaced supercells: 2 s on 4 vCPUs (AMD EPYC).", "r²SCAN single point, 184 runs: from 14 s (18 atoms, 16 k-points) to 42 s (30 atoms, 16 k-points) on 4 vCPUs (AMD EPYC), summing to 81 min.", "r²SCAN single point, 6 runs (30 atoms): from 12 s (18 k-points) to 19 s (3×3×3 k-mesh) on 16 vCPUs (AMD EPYC), summing to 85 s.", "r²SCAN DFPT permittivity and Born charges with their ground state (6 atoms, 196 k-points, further k-points of its own for the field's response): 12 s on 16 vCPUs (AMD EPYC).", "phono3py and FourPhonon, phonon Boltzmann transport with three-phonon scattering and randomly sampled four-phonon processes, after a fit of force constants to given forces (6 atoms, 2,025 three-phonon q-points): 2.3 min on 16 vCPUs (AMD EPYC).", "Together these used 6.5 vCPU-hours."]}}